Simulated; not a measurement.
{"formula": "Ba5Fe4S11", "space_group": "Pmn2_1", "property": "surface energy and band edges", "of": {"face": "(0 1 0)", "termination": "2 S, with 2 Ba (out of 3 Ba) at 0.32 Å, Ba (out of 3 Ba) at 0.68 Å, Fe at 0.80 Å and S at 1.12 Å beneath it as cut"}, "method": {"name": "r²SCAN+rVV10 on a slab", "program": "dft"}, "notes": ["The cut isn't flat, but goes round some atoms.", "The cut breaks 15.5 Ba–S (3.12 to 3.44 Å) bonds per nm², besides 2.8 Ba–S (3.86 to 3.92 Å) contacts, for the two new faces together.", "The slab is bare and stoichiometric. A learned potential (PET-OMat) chose its cut and starting positions, from which r²SCAN+rVV10 relaxed it.", "The remaining notes are on the crystal's structure and ground state.", "Without a U, the gap in r²SCAN+rVV10 of a compound with moments on an open d shell can be several times too narrow.", "r²SCAN+rVV10 can choose the wrong magnetic order, or give one to a crystal that really has none."], "caution": "Some of these results are doubtful; see the notes after them.", "values": {"surface_energy_J_per_m2": null, "ionisation_energy_eV": null, "electron_affinity_eV": null}, "structure": {"cell": {"a": 16.023, "b": 7.24, "c": 8.852}, "sites": [["Ba", "2a", 0, 0.0283, 0], ["Ba", "4b", 0.1729, 0.5253, 0.241], ["Ba", "4b", 0.196, 0.9792, 0.6231], ["Fe", "2a", 0, 0.0448, 0.3853], ["Fe", "2a", 0, 0.385, 0.546], ["Fe", "4b", 0.117, 0.523, 0.8508], ["S", "2a", 0, 0.0892, 0.6383], ["S", "2a", 0, 0.3389, 0.2976], ["S", "2a", 0, 0.5817, 0.9752], ["S", "4b", 0.1174, 0.9345, 0.2904], ["S", "4b", 0.1184, 0.5402, 0.5957], ["S", "4b", 0.1726, 0.2555, 0.9292], ["S", "4b", 0.2023, 0.7473, 0.9232]], "relaxed_in": "r²SCAN+rVV10", "starting_structure": "a measured one from the Crystallography Open Database", "slab": {"atoms": 160, "thickness_A": 14.5, "surface_cell": {"a": 8.85, "b": 32.05, "gamma": 90.0}}}, "ground_state": {"method": "r²SCAN+rVV10", "program": "dft", "energy_above_hull_meV_per_atom": 0, "magnetic_order": "antiferromagnetic"}, "notes_on_the_results": {"notes": ["More than 3.5 Å below the face, neighbouring atoms move 0.7 Å against each other as the slab relaxes, so it may no longer be a piece of this crystal. So its figures are unreliable, and none is given as a value.", "The remaining notes are on the crystal's structure and ground state.", "A non-collinear magnetic order, of which none was calculated, is likely to be lower.", "In its magnetic order, a distortion shifts atoms by up to 0.03 Å, which is averaged out in the structure that is given."], "on_the_method": {"known_error": "None applies, since it gives no value."}}, "run_times": {"this_property": ["The learned potential PET-OMat, first guess at the structure, which DFT may not use (80 atoms): 20 s on 4 vCPUs (AMD EPYC).", "The learned potential PET-OMat, screening and relaxations of candidate slabs, 6 runs: from 9 s (at most 96 atoms) to 13 min (at most 200 atoms, 8 faces) on 16 vCPUs, summing to 24 min.", "r²SCAN+rVV10 relaxation in a fixed cell, 2 runs (80 atoms, 4 k-points, spin-polarised, cell with vacuum): 1.7 min (7 steps) and 1.7 min (6 steps) on 16 vCPUs (AMD EPYC).", "r²SCAN+rVV10 relaxation in a fixed cell, 3 runs (160 atoms, spin-polarised, cell with vacuum): from 3.6 min (6 k-points, 5 steps) to 4.4 min (6 k-points, 7 steps) on 32 vCPUs (AMD EPYC), summing to 12 min.", "r²SCAN+rVV10 single point, 11 runs (spin-polarised): from 59 s (80 atoms, 4 k-points, cell with vacuum) to 7.6 min (160 atoms, 4 k-points, cell with vacuum) on 16 vCPUs (AMD EPYC), summing to 31 min.", "r²SCAN+rVV10 single point, 3 runs (240 atoms, spin-polarised, cell with vacuum): from 6.3 min (3 k-points) to 10 min (4 k-points) on 32 vCPUs, summing to 24 min.", "r²SCAN+rVV10 single point with band energies, 3 runs (spin-polarised): from 63 s (80 atoms, 9 k-points, bands at 1 k-point) to 19 min (160 atoms, 8 k-points, bands at 14 k-points, cell with vacuum) on 16 vCPUs (AMD EPYC), summing to 39 min.", "HSE06 single point (80 atoms, 2 k-points, spin-polarised): 1.9 min on 32 vCPUs (AMD EPYC).", "HSE06 single point, 2 runs (80 atoms, 4 k-points, spin-polarised, cell with vacuum): 16 to 17 min each on 16 vCPUs (AMD EPYC).", "r²SCAN+rVV10 single point, out of memory, 3 runs (240 atoms, spin-polarised, cell with vacuum): from 22 s to 24 s (both of those: 16 k-points) on 16 vCPUs, summing to 68 s.", "Together these used 55 vCPU-hours.", "These runs were for 6 cuts of its faces together."]}}